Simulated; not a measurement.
{"formula": "Li2CdGeS4", "space_group": "Pmn2_1", "property": "the gap and the moments in a hybrid functional", "method": {"name": "a hybrid functional, starting from the crystal as relaxed in r²SCAN", "program": "dft", "settings": {"hybrid": "PBE0"}, "run_in": "PBE0", "as_run": ["The DFT code calculated the crystal as relaxed in r²SCAN, with no atom moved, in PBE0, which has 25% exact exchange at every range, with the rest of exchange and correlation from PBE."], "in_general": "Bands and any moments are made self-consistent in the hybrid from the ground state's magnetic order, with atoms held and without spin–orbit coupling. The less a crystal screens, the more exact exchange it needs. In our tests against 125 nonmagnetic solids' measured gaps, HSE06 was mostly nearer where PBE0 gave under 5 eV, which averaged 0.5 too wide. PBE0 was nearer above. Beyond 6.5 eV both fell short. The DFT code gives the levels and the moments, and our own scripts find the band edges among them."}, "notes": ["The DFT code calculated the crystal as relaxed in r²SCAN, with no atom moved, in PBE0, which has 25% exact exchange at every range, with the rest of exchange and correlation from PBE."], "structure": {"cell": {"a": 7.775, "b": 6.856, "c": 6.403}, "sites": [["Li", "4b", 0.2462, 0.1703, 0], ["Cd", "2a", 0, 0.3513, 0.4987], ["Ge", "2a", 0, 0.6738, 1.001], ["S", "2a", 0, 0.365, 0.8981], ["S", "2a", 0, 0.6926, 0.3473], ["S", "4b", 0.2289, 0.8319, 0.8797]], "relaxed_in": "r²SCAN", "starting_structure": "a measured one from the Crystallography Open Database"}, "values": {"band_gap_by_PBE0_in_eV": 4.15}, "notes_on_the_results": {"notes": ["Band gap (PBE0): 4.15 eV, direct, at Γ. r²SCAN's own gap is 2.83 eV, and direct."]}, "run_times": {"this_calculation": ["PBE0 single point with band energies (16 atoms, 36 k-points, bands at 8 k-points): 27 s on 16 vCPUs (AMD EPYC)."]}}